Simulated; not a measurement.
{"formula": "Ba3ZnRu2O9", "space_group": "P6_3/mmc", "property": "surface energy and band edges", "of": {"face": "(0 0 0 1)", "terminations": ["Zn, with 3 O at 1.19 Å beneath it as cut", "3 O, with Ba at 0.09 Å beneath it as cut"]}, "method": {"name": "r²SCAN on a slab", "program": "dft"}, "notes": ["The cut breaks 20.7 Ba–O (2.95 Å) and 10.4 Zn–O (2.09 Å) bonds per nm², for the two new faces together.", "The slab's two sides differ, so its energy and stress are their means, and any pair of numbers is in the order of the terminations.", "The slab is bare and stoichiometric. A learned potential (PET-OMat) chose its cut.", "The remaining notes are on the crystal's structure and ground state.", "r²SCAN can choose the wrong magnetic order, or give one to a crystal that really has none."], "caution": "Some of these results are doubtful; see the notes after them.", "values": {"mean_surface_energy_J_per_m2": null, "ionisation_energy_eV": null, "electron_affinity_eV": null}, "structure": {"cell": {"a": 5.779, "c": 14.187}, "sites": [["Ba", "2b", 0, 0, 0.25], ["Ba", "4f", "1/3", "2/3", 0.0898], ["Zn", "2a", 0, 0, 0], ["Ru", "4f", "1/3", "2/3", 0.654], ["O", "6h", 0.5164, 0.0328, 0.25], ["O", "12k", 0.1716, 0.3432, 0.5838]], "relaxed_in": "r²SCAN", "starting_structure": "a calculated one from the Materials Project", "slab": {"atoms": 60, "thickness_A": 28.4, "surface_cell": {"a": 5.78, "b": 5.78, "gamma": 120.0}}}, "ground_state": {"method": "r²SCAN", "program": "dft", "energy_above_hull_meV_per_atom": 0, "magnetic_order": "antiferromagnetic"}, "notes_on_the_results": {"notes": ["As cut, the slab has an electric field inside, from a polar cut or from charge that passes between its sides, and it wasn't relaxed. Another termination of this face needn't have one. Such a field tilts a slab's levels, and makes its energy depend on its thickness. So its figures are unreliable, and none is given as a value.", "The remaining notes are on the crystal's structure and ground state.", "Without a U, the gap in r²SCAN of a compound with moments on an open d shell can be several times too narrow.", "The ground state leaves out spin–orbit coupling, which is strong on Ru, and can change or remove the moments, and with them the order and any gap."], "on_the_method": {"known_error": "None applies, since it gives no value."}}, "run_times": {"this_property": ["The learned potential PET-OMat, first guess at the structure, which DFT may not use (30 atoms): 14 s on 4 vCPUs (AMD EPYC).", "The learned potential PET-OMat, screening and relaxations of candidate slabs, 4 runs: from 64 s (at most 96 atoms, 1 face) to 11 min (at most 200 atoms, 9 faces) on 16 vCPUs, summing to 18 min.", "r²SCAN relaxation in a fixed cell, 6 runs (spin-polarised, cell with vacuum): from 68 s (60 atoms, 6 k-points, 7 steps) to 13 min (90 atoms, 21 k-points, 7 steps) on 16 vCPUs, summing to 39 min.", "r²SCAN relaxation in a fixed cell (150 atoms, 21 k-points, spin-polarised, cell with vacuum, 7 steps): 26 min on 32 vCPUs (Intel Xeon).", "r²SCAN single point, 16 runs (spin-polarised): from 36 s (60 atoms, 6 k-points, cell with vacuum) to 13 min (90 atoms, 40 k-points, cell with vacuum) on 16 vCPUs, summing to 62 min.", "r²SCAN single point, 2 runs (30 atoms, spin-polarised): 42 s (32 k-points) and 2.5 min (48 k-points) on 4 vCPUs (Intel Xeon).", "r²SCAN single point, 3 runs (150 atoms, 40 k-points, spin-polarised, cell with vacuum): 18 to 37 min each on 32 vCPUs (Intel Xeon), summing to 86 min.", "r²SCAN single point with band energies, 2 runs (120 atoms, bands at 18 k-points, spin-polarised, cell with vacuum): 5.9 min (15 k-points) and 11 min (10 k-points) on 16 vCPUs.", "r²SCAN single point with band energies (30 atoms, 32 k-points, bands at 1 k-point, spin-polarised): 52 s on 4 vCPUs (Intel Xeon).", "HSE06 single point (30 atoms, 32 k-points, spin-polarised): 57 s on 16 vCPUs (AMD EPYC).", "HSE06 single point, 2 runs (6 k-points, spin-polarised, cell with vacuum): 5.2 min (60 atoms) and 21 min (90 atoms) on 16 vCPUs (Intel Xeon).", "HSE06 single point (90 atoms, 8 k-points, spin-polarised, cell with vacuum): 14 min on 32 vCPUs (AMD EPYC).", "Together these used 111 vCPU-hours.", "These runs were for 5 cuts of its faces together."]}}